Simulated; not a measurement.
{"formula": "YPt5Ge", "space_group": "P4/mmm", "property": "electric field gradients and quadrupole couplings", "method": {"name": "r²SCAN", "program": "dft", "known_error": "These runs use's own PAW data, which differ from the ground state's."}, "notes": ["The gradients are for atoms at rest. Vzz is the tensor's principal value of largest size. A coupling is the size of eQVzz/h, for the isotope's tabulated quadrupole moment Q (Stone, IAEA, INDC(NDS)-0833, 2021). A site's number counts its element's sites in the structure's order.", "Spin–orbit coupling is left out, which can move the gradients at and beside Pt. In our tests it moved some heavy elements' by next to nothing, and Bi's in Bi₂Se₃ by over half."], "caution": "Some of these results are doubtful; see the notes after them.", "structure": {"cell": {"a": 4.042, "c": 7.251}, "sites": [["Y", "1a", 0, 0, 0], ["Pt", "1c", 0.5, 0.5, 0], ["Pt", "4i", 0, 0.5, 0.2911], ["Ge", "1d", 0.5, 0.5, 0.5]], "relaxed_in": "r²SCAN", "starting_structure": "a guess, made by putting other elements into another crystal's structure, and relaxing or resizing it with learned potentials"}, "values": {"sites": {"Y": {"Vzz_1e21_V_per_m2": -1.5, "asymmetry": 0.0}, "Pt1": {"Vzz_1e21_V_per_m2": -17.9, "asymmetry": 0.0, "Vzz_axis": "along c"}, "Pt2": {"Vzz_1e21_V_per_m2": -5.05, "asymmetry": 0.06, "Vzz_axis": "at right angles to c"}, "Ge": {"Vzz_1e21_V_per_m2": 1.98, "asymmetry": 0.0, "isotope": "73Ge", "quadrupole_coupling_size_MHz": 9.4, "highest_NQR_line_MHz": 1.57}}}, "ground_state": {"method": "r²SCAN", "program": "dft", "energy_above_hull_meV_per_atom": 0, "magnetic_order": "none"}, "notes_on_the_results": {"notes": ["By Löwdin's projections in the DFT code, Pt1's d orbitals hold 9.07 electrons, and dxy + dx²−y² − (dxz + dyz)/2 − dz² is +0.03, with z along the axis of Vzz; Pt2's d orbitals hold 9.03 electrons, and dxy + dx²−y² − (dxz + dyz)/2 − dz² is +0.13, with z along the axis of Vzz. These counts move charge from anions to cations, so they compare only between sites with like neighbours, and to about 0.03 electron. A positive imbalance makes Vzz more positive, but uneven p orbitals, which aren't counted, often outweigh it.", "The gradient at Pt1 and Pt2 is what is left of large parts that cancel.", "At Y and Ge, a coarser mesh of k-points may change the gradient by up to a quarter, or by 0.04 × 10²¹ V/m² where it is small.", "We haven't compared a gradient at Pt1 and Pt2 with measurement, so the known error doesn't cover it."]}, "run_times": {"this_property": ["r²SCAN single point with electric field gradients (7 atoms, 3,136 k-points): 58 s on 4 vCPUs (Intel Xeon).", "r²SCAN single point with electric field gradients on a coarser k-mesh as a check (7 atoms, 1,452 k-points): 38 s on 4 vCPUs (Intel Xeon).", "r²SCAN single point (7 atoms, 720 k-points): 18 s on 4 vCPUs (AMD EPYC).", "Together these used 7.6 vCPU-minutes."]}}